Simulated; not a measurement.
{"material": "Pm-3m LuMg(100) on Pm-3m ThRh₃(100)", "family": "joints between two conductors", "design": {"substrate": "ThRh3", "film": "LuMg", "fit": 1}, "method": "One abrupt interface between two stoichiometric slabs in vacuum, at 0 K, with the film strained to the substrate. Indices are on the axes of each space group's standard setting. Each crystal was relaxed beforehand in r²SCAN+rVV10 in VASP. The learned potential PET-MAD ranked its faces and endings, and with D3 chose the arrangement, and but for magnetic metals and some other magnets set the film's thinning and inner displacements and each slab's far face, which DFT holds as they are. r²SCAN+rVV10 in our DFT code (PAW, 480 eV, dipole correction) relaxed up to 6 Å on each side of the interface, and the same atoms of each slab alone, for up to three pairs of endings. The values are those of the pair with the highest work of separation less the cost of its two cuts, which is the potential's less what the bare slabs gain in DFT.", "check_against_measurements": {"summary": "The works were compared with published values for 30 pairs. The 6 pairs of solid elements, whose values rest on estimated surface energies, were 0.27 J/m² off (root mean square), but the 24 of a metal on a carbide, nitride or boride, mostly measured as liquid drops and then raised by 28% (the median by which the solid metals' calculated surface energies exceed their liquids' measured surface tensions), were 1.3 J/m² too high on average, and their differences hardly beat predicting none (1.15 against 1.26 J/m²). The work functions of 41 faces, nearly all of elements, were 0.31 eV off, and 0.11 eV too low on average. Works between other compounds, and the distance, are unchecked. About a fifth of the library was added after this comparison: most of its magnets, ordered alloys and semimetals, every crystal of over 24 atoms, and those with Pr, Nd or a noble gas.", "properties": {"work of separation": {"bar": "missed, with an error in a change of 1.18 J/m², against a bar of 0.45 and 1.44 for predicting no change", "least_change_taken_as_resolved": "1.45 J/m²"}, "contact potential": {"bar": "missed, with an error in a change of 0.41 eV, against a bar of 0.30 and 0.82 for predicting no change", "least_change_taken_as_resolved": "0.45 eV"}}}, "known_limit": "Where our DFT code holds a lanthanide's 4f shell in the core, it uses pslibrary's PAW files with an added f projector. That projector was set by agreement with VASP, so a repeat in VASP isn't wholly independent.", "warnings": ["The 4f electrons of Lu are held in the core, as for a trivalent atom, by pslibrary's PAW files with an added f projector that was set by agreement with VASP.", "Nothing tests how far the two crystals would react in time, or whether this interface could be grown. Other faces, endings or oxygen contents can give very different values."], "caution": "Some of these results are doubtful; see the notes after them.", "substrate": {"formula": "ThRh3", "space_group": "Pm-3m", "lattice_lengths_A": [4.095, 4.095, 4.095], "face": "(100)", "cells_in_the_ending": 1, "outer_planes_before_relaxing": "Rh₂, ThRh at 2.0 Å", "on_the_relaxed_bare_face": "each element's outermost atom lies at a depth of 0.0 Å for Rh and 2.1 Å for Th", "bare_work_function_eV": 4.9}, "film": {"formula": "LuMg", "space_group": "Pm-3m", "lattice_lengths_A": [3.71, 3.71, 3.71], "face": "(100)", "cells_in_the_ending": 1, "outer_planes_before_relaxing": "Lu, Mg at 1.9 Å", "on_the_relaxed_bare_face": "each element's outermost atom lies at a depth of 0.0 Å for Lu and 1.8 Å for Mg", "note": "The lattice lengths are the unstrained crystal's, and the bare levels the strained film's.", "bare_work_function_eV": 3.24}, "fit": "5 cells of LuMg(100) on 4 of ThRh₃(100), with [02-1] along [010], in 67.1 Å² and 88 atoms; the film is strained by −1.3% and −1.3% in the plane and +1.4% along its normal", "values": {"work_of_separation_J_per_m2": 5.13, "shortest_distance_across_A": 2.51, "contact_potential_eV": -1.67}, "standard_errors": {}, "definitions": {"work_of_separation_J_per_m2": "The energy to part the interface into two relaxed slabs, with the film still strained.", "shortest_distance_across_A": "The shortest distance between an atom of the substrate and one of the film.", "contact_potential_eV": "The film's work function less the substrate's, on the bare faces that join."}, "search": ["the learned potential PET-MAD, with D3's dispersion, relaxed 32 placings of 4 pairs of endings, and has a work of separation of 5.34 J/m² for this one", "ThRh₃ ends, before relaxing and in one cell of its face, in Rh₂, ThRh at 2.0 Å", "LuMg ends, before relaxing and in one cell of its face, in Lu, Mg at 1.9 Å"], "other_endings": ["in the same DFT with LuMg ending in Mg, Lu at 1.9 Å, which ranks 1.23 J/m² behind: contact potential −1.38 eV and work of separation 3.91 J/m², with a bare work function of 3.52 eV for LuMg and Mg–Rh nearest across (its joined cell's furthest atom, of Mg, moved 3.50 Å; less sure, for a rearranged joined cell, a rearranged bare slab and a slab that may have changed form)"], "bonding": "shortest distance across 2.51 Å (Mg–Rh, the film's atom first); contacts within 1.17 times their covalent radii and 0.7 Å of both atoms' shortest: Mg–Rh 4.5 per nm² at 2.51–3.21 Å, Lu–Rh 34.3 per nm² at 2.52–3.16 Å", "structure": {"cell_A": [[8.19, 0.0, 0.0], [0.0, 8.19, 0.0], [0.0, 0.0, 38.4]], "symbols": "Th Rh Rh Rh Th Rh Rh Rh Th Rh Rh Rh Th Rh Rh Rh Th Rh Rh Rh Th Rh Rh Rh Th Rh Rh Rh Th Rh Rh Rh Th Rh Rh Rh Th Rh Rh Rh Th Rh Rh Rh Th Rh Rh Rh Mg Lu Mg Lu Mg Lu Mg Lu Mg Lu Mg Lu Mg Lu Mg Lu Mg Lu Mg Lu Mg Lu Mg Lu Mg Lu Mg Lu Mg Lu Mg Lu Mg Lu Mg Lu Mg Lu Mg Lu", "substrate_atoms": 48, "positions_from_the_learned_potential_A": [[0.0, 8.19, 6.6], [2.05, 2.04, 6.78], [0.0, 2.05, 8.65], [2.05, 8.19, 8.65], [8.19, 0.0, 10.7], [2.05, 2.05, 10.72], [0.0, 2.05, 12.74], [2.05, 8.19, 12.73], [0.09, 8.17, 14.77], [2.08, 2.02, 14.81], [8.17, 2.04, 16.72], [2.32, 8.18, 17.05], [0.0, 4.09, 6.6], [2.05, 6.14, 6.78], [0.0, 6.14, 8.65], [2.05, 4.09, 8.65], [8.19, 4.1, 10.7], [2.05, 6.14, 10.72], [0.0, 6.15, 12.73], [2.04, 4.1, 12.75], [8.13, 4.13, 14.76], [2.01, 6.18, 14.81], [0.07, 6.11, 17.32], [1.93, 4.08, 16.69], [4.1, 8.19, 6.6], [6.15, 2.04, 6.78], [4.1, 2.05, 8.65], [6.14, 8.19, 8.65], [4.09, 0.0, 10.7], [6.14, 2.05, 10.72], [4.09, 2.05, 12.74], [6.15, 0.01, 12.74], [4.11, 0.01, 14.73], [6.07, 2.05, 14.83], [2.3, 2.28, 18.49], [6.36, 8.1, 16.75], [4.1, 4.09, 6.6], [6.15, 6.14, 6.78], [4.1, 6.14, 8.65], [6.14, 4.09, 8.65], [4.09, 4.1, 10.7], [6.14, 6.14, 10.72], [4.09, 6.15, 12.74], [6.14, 4.08, 12.74], [4.07, 4.08, 14.74], [6.18, 6.14, 14.75], [4.12, 6.16, 16.69], [6.04, 4.24, 16.91], [4.81, 4.49, 31.8], [5.63, 6.95, 29.86], [4.81, 4.49, 27.99], [5.63, 6.95, 26.15], [4.81, 4.49, 24.27], [5.54, 6.88, 22.28], [4.74, 3.94, 20.21], [5.74, 6.53, 18.7], [6.45, 1.21, 31.8], [7.27, 3.67, 29.86], [6.45, 1.22, 27.99], [7.26, 3.67, 26.15], [6.44, 1.22, 24.27], [7.22, 3.69, 22.42], [6.3, 1.23, 20.6], [7.88, 3.73, 18.66], [1.53, 2.85, 31.8], [2.35, 5.31, 29.86], [1.53, 2.85, 27.99], [2.35, 5.31, 26.15], [1.53, 2.85, 24.27], [2.46, 5.43, 22.35], [1.64, 2.89, 20.82], [2.44, 5.64, 18.65], [3.17, 7.77, 31.8], [3.99, 2.03, 29.86], [3.17, 7.77, 27.99], [3.99, 2.03, 26.15], [3.17, 7.77, 24.27], [4.01, 2.01, 22.58], [3.22, 0.16, 20.11], [4.81, 1.93, 17.55], [8.09, 6.13, 31.8], [0.71, 0.4, 29.86], [8.09, 6.13, 27.99], [0.71, 0.4, 26.15], [8.08, 6.13, 24.27], [0.69, 0.37, 22.44], [8.15, 6.11, 20.65], [0.32, 0.29, 18.67]], "relaxed_positions_A": [[0.0, 8.19, 6.6], [2.05, 2.04, 6.78], [0.0, 2.05, 8.65], [2.05, 8.19, 8.65], [8.19, 0.0, 10.7], [2.05, 2.05, 10.72], [-0.0, 2.04, 12.73], [2.04, 8.18, 12.72], [0.1, 8.14, 14.79], [2.06, 2.05, 14.76], [8.2, 2.04, 16.73], [2.34, 8.22, 17.02], [0.0, 4.09, 6.6], [2.05, 6.14, 6.78], [0.0, 6.14, 8.65], [2.05, 4.09, 8.65], [8.19, 4.1, 10.7], [2.05, 6.14, 10.72], [0.0, 6.15, 12.72], [2.02, 4.1, 12.74], [8.12, 4.14, 14.76], [2.05, 6.15, 14.8], [0.04, 6.11, 17.32], [1.91, 4.09, 16.68], [4.1, 8.19, 6.6], [6.15, 2.04, 6.78], [4.1, 2.05, 8.65], [6.14, 8.19, 8.65], [4.09, 0.0, 10.7], [6.14, 2.05, 10.72], [4.1, 2.04, 12.73], [6.17, 0.01, 12.76], [4.08, 0.02, 14.73], [6.1, 2.03, 14.81], [2.29, 2.32, 18.5], [6.35, 8.15, 16.75], [4.1, 4.09, 6.6], [6.15, 6.14, 6.78], [4.1, 6.14, 8.65], [6.14, 4.09, 8.65], [4.09, 4.1, 10.7], [6.14, 6.14, 10.72], [4.08, 6.15, 12.72], [6.14, 4.09, 12.73], [4.07, 4.06, 14.73], [6.13, 6.15, 14.75], [4.1, 6.13, 16.72], [6.05, 4.19, 16.84], [4.78, 4.47, 31.87], [5.6, 6.93, 29.93], [4.78, 4.47, 28.06], [5.6, 6.93, 26.22], [4.78, 4.47, 24.34], [5.52, 6.87, 22.35], [4.72, 3.95, 20.3], [5.74, 6.52, 18.62], [6.42, 1.19, 31.87], [7.24, 3.65, 29.93], [6.42, 1.19, 28.06], [7.23, 3.65, 26.22], [6.42, 1.19, 24.34], [7.18, 3.67, 22.49], [6.29, 1.23, 20.61], [7.84, 3.71, 18.64], [1.5, 2.83, 31.87], [2.32, 5.29, 29.93], [1.5, 2.83, 28.06], [2.32, 5.29, 26.22], [1.5, 2.83, 24.34], [2.43, 5.41, 22.41], [1.59, 2.86, 20.84], [2.41, 5.62, 18.62], [3.14, 7.74, 31.87], [3.96, 2.01, 29.93], [3.14, 7.74, 28.06], [3.96, 2.01, 26.22], [3.14, 7.74, 24.34], [3.99, 1.97, 22.66], [3.21, 0.18, 20.1], [4.79, 1.94, 17.58], [8.06, 6.11, 31.87], [0.69, 0.37, 29.93], [8.06, 6.11, 28.06], [0.68, 0.37, 26.22], [8.05, 6.11, 24.34], [0.68, 0.34, 22.48], [8.11, 6.09, 20.65], [0.34, 0.29, 18.64]], "largest_force_eV_per_A": 0.053}, "notes_on_the_results": {"warnings": ["The joined cell has rearranged, moving an atom of Rh in ThRh₃ by 2.5 Å and an atom of Lu in LuMg by 1.4 Å, and another search could end elsewhere.", "The crystals have begun to react or mix, and the values include that. These atoms have lost at least half of their shortest bonds to their own crystal, and are bonded to the other: 1 Rh of ThRh₃ (from Rh to Mg).", "Alone, the slab of ThRh₃ has rearranged, moving an atom of Rh by 2.9 Å. Its bare levels are that slab's, and the work is measured against it."]}, "run_times": ["structure search with the learned potential PET-MAD and D3 (88 atoms): 230 s on 16 vCPUs (AMD EPYC).", "r²SCAN+rVV10 relaxation of a slab in our DFT code, 4 runs (40 to 88 atoms): 111 to 908 s each on 16 vCPUs (AMD EPYC).", "r²SCAN+rVV10 single point of a slab in our DFT code, 4 runs (40 to 88 atoms): 61 to 876 s each on 16 vCPUs (AMD EPYC).", "r²SCAN+rVV10 relaxation of a slab in our DFT code (48 atoms): 78 s on 16 vCPUs (AMD EPYC).", "r²SCAN+rVV10 single point of a slab in our DFT code (48 atoms): 65 s on 16 vCPUs (AMD EPYC)."]}